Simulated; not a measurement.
{"formula": "Cu2C3N3H3I2", "space_group": "Cmc2_1", "property": "effective masses", "method": {"name": "r²SCAN without spin–orbit coupling or phonons, as the bare bands' conductivity masses, averaged over each edge's carriers at 300 K", "program": "The DFT code and BoltzTraP2 26.3.1"}, "notes": ["A carrier's mass is the harmonic mean over directions.", "The distance to the next band is the least at one k-point, among the states within 0.1 eV of the edge.", "Spin–orbit coupling on its heavy atoms can change the masses markedly.", "Coordinates of k are in the reciprocal axes of the conventional cell.", "The remaining notes are on the crystal's structure and ground state.", "r²SCAN binds monovalent Cu in halides too weakly against divalent Cu and the metal, by 0.3 to 0.5 eV for each Cu atom in our tests against measurement. So it makes the real CuCl, CuBr and CuI unstable, and halides with less Cu too stable.", "r²SCAN puts Cu's and Ag's filled d levels too high, so such a compound's gap is typically 0.6 to 1.1 eV too narrow, and can close."], "caution": "Some of these results are doubtful; see the notes after them.", "values": {"electron_mass_mₑ": 3.6, "electron_masses_by_direction_mₑ": {"along b": 1.9, "along c": 4.4, "along a": 13}, "electron_density_of_states_mass_mₑ": 4.1, "effective_density_of_conduction_states_at_300_K_per_cm3": 2.1e+20, "conduction_bottom_at": "zone-boundary point k = (1, 0, 0)", "distance_to_the_next_conduction_band_eV": 0.11, "hole_mass_mₑ": 2.2, "hole_masses_by_direction_mₑ": {"along b": 1.9, "along c": 2.2, "along a": 2.5}, "hole_density_of_states_mass_mₑ": 2.9, "effective_density_of_valence_states_at_300_K_per_cm3": 1.2e+20, "valence_top_at": "Γ", "distance_to_the_next_valence_band_eV": 0.01}, "structure": {"cell": {"a": 15.532, "b": 7.729, "c": 6.934}, "sites": [["Cu", "8b", 0.1862, 0.1623, 0], ["C", "4a", 0, 0.2052, 0.0378], ["C", "8b", 0.0723, 0.3952, 0.2251], ["N", "4a", 0, 0.4644, 0.2909], ["N", "8b", 0.0759, 0.2645, 0.098], ["H", "4a", 0, 0.1014, 0.9327], ["H", "8b", 0.1331, 0.4472, 0.2755], ["I", "8b", 0.1823, 0.1604, 0.622]], "relaxed_in": "r²SCAN", "starting_structure": "a measured one from the Crystallography Open Database"}, "ground_state": {"method": "r²SCAN", "program": "dft", "energy_above_hull_meV_per_atom": 179, "magnetic_order": "none"}, "notes_on_the_results": {"notes": ["HSE06 puts the valence top at zone-boundary point k = (1, 0, 0), so the holes' masses may differ from these.", "With spin–orbit coupling the valence top is at the zone-boundary point k = (1, 0, 0), so the holes' masses may differ from these.", "The gap of these bands, 1.08 eV, is well under HSE06's with spin–orbit coupling, 2.00, so their edges may be other states than the real ones, or have other shapes."], "on_the_method": {"known_error": "We have no test on bands as narrow as its electrons', whose masses depend strongly on the functional, and whose real carriers often hop as small polarons."}}, "run_times": {"this_property": ["r²SCAN single point with band energies, 5 runs (26 atoms, 36 k-points): from 19 s (bands at 32 k-points) to 70 s (bands at 320 k-points) on 16 vCPUs (AMD EPYC), summing to 4.5 min.", "BoltzTraP2, band interpolation and Boltzmann transport (26 atoms, 9 bands, 422 irreducible k-points): 4 s on 4 vCPUs (Intel Xeon).", "Together these used 72 vCPU-minutes."]}}